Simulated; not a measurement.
{"formula": "UCoAs2", "space_group": "P4/nmm", "property": "surface energy and work function", "of": {"face": "(0 0 1)", "terminations": ["U, with As at 0.90 Å beneath it as cut", "2 As, with U at 2.26 Å beneath it as cut"]}, "method": {"name": "r²SCAN on a slab", "program": "dft", "known_error": "In our r²SCAN tests on four faces of Fe and Ni, work functions were 0.25 to 1.0 eV too low, and Fe's mean surface energy matched measurement; other magnets' are untested."}, "notes": ["The slab was started in the crystal's magnetic order, and no other was tried at the face.", "Its f electrons can settle in other orbitals than the crystal's, which isn't checked directly. In our tests that moved a metal's surface energy by about 0.1 J/m², and made an oxide's far too high.", "The surface stress is rough: in our test on one face of a metal, it went from 0.8 to 1.9 N/m with the mesh and the thickness.", "The moments are sizes, for each element's outermost atoms, however deep those lie. Each is within a sphere whose radius is about 0.4 of its atom's shortest bond, so a change in that bond at the face changes the value by that alone.", "The cut breaks 24.8 U–As (3.02 Å) bonds per nm², for the two new faces together.", "The slab's two sides differ, so its energy and stress are their means, and any pair of numbers is in the order of the terminations.", "The slab is bare and stoichiometric. A learned potential (PET-OMat) chose its cut and starting positions, from which r²SCAN relaxed it, with its middle held. A reconstruction may have been missed, and no other thickness was tried.", "The values leave out spin–orbit coupling.", "The remaining notes are on the crystal's structure and ground state.", "A partly filled 5f shell has several states in r²SCAN, and a calculation can end in one that is up to 0.1 eV per atom above the lowest, with another gap and another ranking of the magnetic orders. In our tests, r²SCAN's volumes for metals with moments on uranium ran from 4% too small to 7% too large.", "DFT can miss strong correlation in the 5f bands of uranium, so the real states at the Fermi level may be quite different.", "r²SCAN can give a metal moments that are too large, or that the real one lacks, and can choose the wrong order."], "caution": "The crystal's structure or ground state is in some doubt; see the notes after the results.", "values": {"mean_surface_energy_J_per_m2": 1.24, "work_function_eV": [2.69, 5.26], "mean_tensile_surface_stress_averaged_over_directions_N_per_m": -0.8, "outer_atoms_move_out_from_slab_middle_A": [{"U": -0.16}, {"As": 0.01}], "moment_within_spheres_of_topmost_atoms_μB": [{"U": 2.52, "Co": 1.45}, {"U": {"least": 1.72, "greatest": 2.14}, "Co": 1.52}], "their_moment_within_spheres_in_the_crystal_μB": [{"U": 2.0, "Co": 1.52}, {"U": 2.0, "Co": 1.52}]}, "structure": {"origin_choice": 2, "cell": {"a": 4.016, "c": 8.989}, "sites": [["U", "2c", 0.25, 0.25, 0.2484], ["Co", "2a", 0.75, 0.25, 0], ["As", "2b", 0.75, 0.25, 0.5], ["As", "2c", 0.25, 0.25, 0.8518]], "relaxed_in": "r²SCAN", "starting_structure": "a measured one from the Crystallography Open Database", "slab": {"atoms": 32, "thickness_A": 18.0, "surface_cell": {"a": 5.68, "b": 5.68, "gamma": 90.0}}}, "ground_state": {"method": "r²SCAN", "program": "dft", "energy_above_hull_meV_per_atom": 0, "magnetic_order": "ferrimagnetic", "kind_of_order_is_decided_in_this_method": false}, "notes_on_the_results": {"notes": ["Relaxing doubles the face's cell.", "The remaining notes are on the crystal's structure and ground state.", "The ground state's moments on uranium are the spins alone, without the orbital moments that spin–orbit coupling brings. The real moments on uranium, and their order, may be quite different, and in many such metals they vanish.", "The magnetic order is undecided, since the lowest states are too close to rank with confidence."]}, "run_times": {"this_property": ["The learned potential PET-OMat, first guess at the structure, which DFT may not use (8 atoms): 7 s on 4 vCPUs (Intel Xeon).", "The learned potential PET-OMat, screening and relaxations of candidate slabs, 4 runs (at most 96 atoms): from 24 s (1 face) to 3.1 min (12 faces) on 16 vCPUs (AMD EPYC), summing to 5.0 min.", "r²SCAN relaxation in a fixed cell, 3 runs (spin-polarised, cell with vacuum): from 78 s (24 atoms, 45 k-points, 7 steps) to 2.5 min (24 atoms, 36 k-points, 7 steps) on 16 vCPUs, summing to 5.5 min.", "r²SCAN single point, 3 runs (spin-polarised): from 2.5 min (8 atoms, 1,666 k-points) to 6.3 min (24 atoms, 84 k-points, cell with vacuum) on 4 vCPUs (Intel Xeon), summing to 15 min.", "r²SCAN single point, 2 runs (spin-polarised): 65 s (16 atoms, 800 k-points) and 2.4 min (32 atoms, 100 k-points, cell with vacuum) on 16 vCPUs (Intel Xeon).", "r²SCAN single point (24 atoms, 98 k-points, spin-polarised, cell with vacuum): 6 s on one H100 GPU.", "Together these used 4.7 vCPU-hours and 6 s of an H100.", "These runs were for 3 cuts of its faces together."]}}